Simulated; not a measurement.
{"material": "amorphous Al₆₁Mg₁₇B₁₄Si₈ oxynitride with 12% N", "nominal_atomic_percent": {"Al": 25.71, "B": 5.9, "Mg": 7.17, "N": 6.94, "O": 50.91, "Si": 3.37}, "how_its_cells_were_made": "The learned potential PET-MAD-S 1.6 cooled 6 melts of about 101 atoms (starting temperature 3100 to 3900 K) at 85 to 110 K/ps, with its pressure corrected to DFT's, to 45% of their starting temperature, and then to 300 K in a few ps. VASP, in r²SCAN+rVV10 without spin, then relaxed each glass's atoms and volume at 0 K. Springs kept the hot anions from pairing. So fast a quench leaves more disorder than a real glass has, and the composition may really crystallise or unmix.", "cell": "Number 2 of 6. One cell's values scatter about the glass's.", "atoms_in_the_cell": {"Al": 25, "B": 6, "Mg": 7, "N": 7, "O": 51, "Si": 4}, "structure": {"method": "A learned potential's quench, last relaxed in r²SCAN+rVV10 by our DFT code.", "cubic_cell_side_angstrom": 10.414, "positions_angstrom": {"Al": [[4.77, 1.11, 1.71], [9.76, 4.26, 6.45], [2.84, 2.5, 8.18], [7.5, 0.73, 3.0], [5.9, 3.51, 7.56], [3.57, 9.42, 2.8], [5.9, 2.61, 4.5], [1.72, 1.56, 2.63], [0.16, 3.58, 9.62], [2.72, 3.31, 0.43], [6.31, 7.29, 8.91], [4.46, 4.89, 3.91], [3.46, 8.09, 5.16], [6.35, 8.4, 4.05], [9.62, 9.76, 7.34], [1.44, 6.03, 6.47], [9.6, 5.43, 1.71], [5.84, 9.74, 0.05], [2.32, 3.29, 5.03], [8.64, 7.93, 2.97], [0.87, 8.8, 4.71], [8.17, 4.53, 9.24], [7.99, 1.69, 6.24], [0.85, 8.92, 1.7], [5.65, 2.77, 10.08]], "B": [[10.09, 7.16, 7.65], [4.28, 5.62, 6.43], [5.73, 8.76, 6.49], [4.92, 4.88, 1.25], [1.62, 4.38, 2.52], [1.88, 10.34, 8.53]], "Mg": [[8.8, 8.26, 10.16], [2.85, 6.47, 1.61], [7.92, 6.72, 6.68], [0.79, 1.23, 6.11], [7.99, 1.29, 9.32], [9.51, 2.64, 3.89], [3.28, 5.4, 9.09]], "N": [[4.3, 8.69, 6.65], [7.56, 6.95, 4.16], [7.09, 3.11, 8.91], [1.51, 3.15, 1.79], [1.92, 3.67, 9.26], [2.35, 8.96, 8.72], [9.25, 8.16, 8.06]], "O": [[8.88, 4.6, 3.19], [6.37, 9.41, 5.46], [0.89, 6.76, 8.23], [9.56, 2.53, 6.0], [7.82, 1.6, 4.48], [1.76, 7.42, 5.45], [6.54, 7.96, 7.28], [0.65, 0.21, 7.95], [8.19, 4.82, 5.72], [5.98, 4.19, 0.82], [4.19, 3.25, 4.65], [6.85, 8.33, 10.22], [4.88, 9.75, 1.52], [1.02, 4.46, 5.76], [2.3, 6.64, 10.22], [9.39, 4.6, 0.19], [4.62, 8.32, 3.75], [8.32, 0.54, 7.51], [9.63, 4.16, 8.2], [4.5, 3.1, 8.56], [7.48, 6.02, 8.71], [7.51, 9.36, 2.98], [6.32, 1.08, 0.26], [3.71, 4.81, 0.57], [0.94, 5.53, 2.12], [9.95, 6.35, 6.52], [4.73, 5.71, 2.36], [4.54, 7.16, 8.95], [3.08, 5.6, 7.12], [10.33, 8.53, 3.2], [4.97, 9.75, 8.98], [0.72, 0.34, 1.62], [5.42, 5.08, 6.9], [0.38, 8.35, 0.1], [8.84, 10.21, 0.24], [10.27, 9.84, 5.67], [4.13, 2.29, 0.62], [8.9, 7.02, 1.51], [4.23, 6.17, 5.15], [1.11, 2.06, 4.21], [2.7, 0.92, 8.88], [3.27, 0.79, 2.65], [9.87, 2.01, 10.14], [8.93, 1.51, 2.23], [2.45, 9.45, 4.32], [6.35, 2.43, 6.24], [6.32, 4.34, 4.0], [2.39, 2.33, 6.51], [2.52, 4.58, 3.58], [2.46, 8.36, 1.93], [5.89, 1.55, 3.01]], "Si": [[7.71, 5.24, 4.2], [9.72, 0.94, 0.92], [1.48, 7.75, 9.48], [4.0, 8.65, 8.33]]}}, "density": {"method": "The volume that VASP's r²SCAN+rVV10 gave after the learned potential's quench.", "known_error": "It was 4% from the measured density (root mean square) in 45 oxide glasses and dense films.", "g_per_cm3": 2.85}, "thermal_conductivity": {"method": "Calculated by the harmonic theory of Allen and Feldman, in r²SCAN+rVV10 without spin, by our plane-wave PAW DFT code. That relaxed the cell's atoms again at its volume, to 0.003 eV/Å, and found its force constants by perturbation theory, at 500 eV and Γ. They were interpolated to 4×4×4 wavevectors, with the long-ranged forces of the Born charges. A mode's diffusivity sums its couplings to the others by the heat flux, and we gave that sum's delta function a Gaussian's standard deviation of 1.5 meV, which is four spacings of the lower half of the modes. The modes have Bose–Einstein statistics, and the structure is frozen at every temperature. Anharmonicity, the long free paths of sound waves, any electrons' heat and a film's interfaces are left out.", "known_error": "It usually reads low, and it failed its check on films. For about 55 bulk oxide glasses at room temperature, it gave a median 0.8 of the measured value, and 0.65 to 1.1 for eight in ten. About a quarter of those were measured as diffusivities, which we multiplied by our own heat capacities. For 19 oxide and nitride films the median was 0.8 too, but that range was 0.5 to 1.6, and it predicted the changes between one laboratory's films no better than assuming none. In–Zn and In–Ga–Zn oxides read 0.45 to 0.75, and no oxide of Hf or Zr could be checked. Other temperatures are nearly unchecked, and the cold values can be much lower still, as Si₃N₄'s was at 100 K.", "cautions": ["Some of these results are doubtful; see the notes after them."], "at_300_k_w_per_m_k": 1.26, "along_x_y_and_z_at_300_k_w_per_m_k": [1.35, 1.12, 1.3], "by_temperature_w_per_m_k": {"100 K": 0.522, "150 K": 0.802, "200 K": 1.01, "250 K": 1.15, "300 K": 1.26, "400 K": 1.39, "500 K": 1.47, "600 K": 1.51}, "notes_on_the_results": {"cautions": ["In this cell, halving or doubling the Gaussian changes the value at 100 K by 11%."]}}, "dielectric_response": {"method": "Perturbation theory in r²SCAN+rVV10 by our DFT code, on a shifted 2×2×2 mesh, with the ions' part from the harmonic modes at Γ. One soft mode can dominate that part in a cell.", "known_error": "These weren't themselves checked against measurements. In 356 oxide cells both constants were a median 2% above those of a method in VASP, whose static constant erred by about 25% against measured oxides. That one was 1.6 to 1.8 times too high for five of nine films with much La or Zr, and only 0.4 to 0.6 of the four highest measured constants, those of Nb₂O₅, SrTa₂O₆, LaLuO₃ and a bismuth borate.", "electronic_dielectric_constant": 2.78, "static_dielectric_constant": 6.94, "mean_born_charges_e": {"Al": 2.68, "B": 1.97, "Mg": 2.07, "N": -2.05, "O": -1.79, "Si": 3.07}}, "run_times": ["r²SCAN+rVV10 relaxation, perturbation theory with a field and Allen–Feldman sums in our DFT code (100 atoms): 412 s on 16 vCPUs (AMD EPYC)."]}